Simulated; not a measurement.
{"formula": "Mg6Ir5Cu", "space_group": "Cmmm", "property": "optical response and colour of a metal", "method": {"name": "r²SCAN", "program": "dft", "known_error": "In our tests on 21 metals, its reflectance near 633 nm missed the measured one by 4 percentage points in the median, but by 19 to 28 in copper, TiN and AuAl₂, and in an earlier test by 38 in VN."}, "notes": ["The spectrum is that of independent particles, without local fields or spin–orbit coupling. The free electrons' damping isn't calculated, but taken as 0.1 eV. The transitions between bands are smeared by 0.1 eV, and their lifetimes, which would smooth peaks and dips, are left out.", "A reflectance is a flat surface's at normal incidence, and the colour is that of its mirror reflection in daylight. They and ε are means over polarisations. The film is free-standing and has that mean ε, and the sunlight is AM1.5G. The sphere is far smaller than the wavelength, and a value for a range is a mean over photon energy.", "The lowest plasmon is taken as the first energy at which ε₁ rises through zero with an ε₂ under 2, or under 5 if that zero is sharp. The strongest peak of energy loss can lie far higher. Over 8 eV ε₁ often grazes zero, so the plasmon can be many eV wide, and another zero could have counted. Its energy hasn't been tested against measurement."], "values": {"unscreened_plasma_energy_of_free_electrons_eV": 5.62, "least_unscreened_plasma_energy_over_polarisations_eV": 5.07, "polarisation_of_plasmon_and_onset": "along a", "lowest_plasmon_eV": 16.44, "interband_onset_eV": null, "reflectance_percent": {"450 nm": 57, "550 nm": 62, "633 nm": 68, "650 nm": 68}, "permittivity_at_633_nm": {"ε1": -11, "ε2": 15}, "interband_ε2": {"0.5 eV": 94, "0.75 eV": 47, "1 eV": 29, "1.25 eV": 19, "1.5 eV": 17, "2 eV": 14, "3 eV": 7.9, "5 eV": 5.9}, "plasmonic_quality_−ε1/ε2_at_633_nm": 0.76, "colour_CIELAB": {"L*": 83, "a*": 2, "b*": 6, "C*": 6}, "sunlight_absorbed_by_an_opaque_piece_percent": 30, "daylight_through_a_10_nm_film_percent": 31, "width_of_hyperbolic_range_eV": 0.0, "absorption_of_a_small_sphere_in_water_um2_per_um3": {"400 to 700 nm": 23, "700 to 1350 nm": 4.4}, "mean_interband_ε2_from_800_to_2500_nm": 35}, "structure": {"cell": {"a": 4.342, "b": 13.032, "c": 6.26}, "sites": [["Mg", "4k", 0, 0, 0.2494], ["Mg", "8n", 0, 0.3318, 0.2477], ["Ir", "2b", 0.5, 0, 0], ["Ir", "4i", 0, 0.164, 0], ["Ir", "4j", 0, 0.1648, 0.5], ["Cu", "2c", 0.5, 0, 0.5]], "relaxed_in": "r²SCAN", "starting_structure": "a calculated one from the Alexandria database"}, "ground_state": {"method": "r²SCAN", "program": "dft", "energy_above_hull_meV_per_atom": 72, "magnetic_order": "none"}, "notes_on_the_results": {"notes": ["The free electrons' plasma energy is 5.62 eV (6.1 along a, 5.6 along b and 5.1 along c). The plasmon is given for light polarised along a, where the crystal conducts best. That polarisation's ε₁ first rises through zero at 7.34 eV, but with an ε₂ of 3.1 that is too damped to count as a plasmon. With such a loss a zero counts only if its width is under a fifth of its energy, and this one's width is 6.64 eV. The lowest zero that is sharp, or has little loss, is the plasmon at 16.44 eV.", "For light polarised along a, the ε₂ of the transitions between bands is already over 1 at 0.3 eV, the lowest energy that is looked at, so no onset is given. A clear window, in which it stays under 1 just above the plasmon, is looked for only where the plasmon lies under 5 eV.", "At 633 nm, depending on the polarisation, it reflects 70% along a, 69% along b and 65% along c, a contrast of 4 points by the unrounded values.", "The absorption of a small sphere of it in water has no strong, clear peak between 0.5 and 5 eV, but rises to 80 μm² per μm³ by 5 eV. The sphere's plasmon needs ε₁ near −3.5 and a small ε₂.", "From 7.27 eV to 7.33 eV, ε₁ is negative for one polarisation and positive for another. But to count as hyperbolic it has to be larger in size than ε₂ in both, and no such range is 0.05 eV wide. Within that stretch it comes nearest at 7.29 eV, where ε is −0.04 + 3.1i along a, 0.01 + 3.2i along b and 0.03 + 3.0i along c."]}, "run_times": {"this_property": ["r²SCAN single point with independent-particle optics (12 atoms, 320 k-points, 80-point k-mesh for the optics, 164 bands, k·p interpolation between the k-points): 3.0 min on 4 vCPUs (Intel Xeon)."]}}